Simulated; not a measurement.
{"formula": "Y4Pt3Ga16", "space_group": "P4/mmm", "property": "relaxed structure and formation energy", "method": {"name": "r²SCAN", "program": "dft", "known_error": "On alloys and other crystals with few anions or none in our tests, it missed measured formation enthalpies by 0.05 eV per atom and volumes by 1.5% on average. Its competing phases and elements may have used any of our builds. Put on one zero, their energies agreed within 0.13 meV per atom in nine of ten, but about one magnetic run in fifty ended in another state."}, "notes": ["A learned potential took the relaxation's first steps, and DFT finished it. No distortion of lower symmetry was looked for, except any that an order of spins or orbitals brings, so the crystal may be unstable against one.", "The values with spin–orbit coupling rest on a further run, with no atom moved. All the others leave it out.", "The hull is built from a list of measured and predicted phases of these elements, in the same method. Most of those were relaxed by a learned potential and then loosely by DFT, which in a few left the potential's cell as it was.", "In our tests the cohesive energies of 22 transition metals missed by 0.4 eV per atom on average, and a compound carries its elements' errors in proportion.", "The states at the Fermi level are averaged over about 0.1 eV.", "A label such as Pt1 counts that element's sites, in the structure's order.", "The formation energy is relative to hcp Y (ferromagnetic in r²SCAN, unlike the real metal; the moments lower that metal by about 40 meV per Y atom), fcc Pt and α-Ga.", "Our list of phases has no other structure of this formula, so none was compared."], "values": {"formation_energy_eV_per_atom": -0.674, "energy_above_hull_meV_per_atom": 0, "cohesive_energy_eV_per_atom": 4.11, "band_gap_eV": 0.0, "states_at_fermi_level_per_eV_per_atom": 0.22, "unenhanced_sommerfeld_coefficient_mJ_per_K2_per_mol_of_atoms": 0.51, "density_g_per_cm3": 8.15, "volume_Å3_per_atom": 18.22, "magnetic_order": "none", "formation_energy_with_spin_orbit_eV_per_atom": -0.669, "band_gap_with_spin_orbit_eV": 0.0, "states_at_fermi_level_with_spin_orbit_per_eV_per_atom": 0.22, "dimensions_of_bonding": 3, "is_polar": false, "nearest_neighbours_Å": {"Pt–Ga": 2.54, "Ga–Ga": 2.57, "Y–Ga": 2.98}, "neighbours": {"Y": "12 Ga at 2.98 to 3.12 Å", "Pt1": "6 Ga (4 at 2.54 and 2 at 2.56 Å) [octahedron]", "Pt2": "8 Ga at 2.57 Å [cube]", "Ga1 and Ga3": "1 Pt at 2.54 to 2.56 Å, 4 Ga at 2.57 to 2.87 Å and 4 Y at 3.06 to 3.12 Å", "Ga2": "8 Ga (4 at 2.87 and 4 at 2.89 Å) and 4 Y at 3.09 Å [cuboctahedron]", "Ga4": "2 Pt at 2.57 Å, 7 Ga at 2.72 to 3.12 Å and 2 Y at 2.98 Å"}, "shortest_distances_of_other_pairs_Å": {"Y–Pt": 3.4}, "lowest_mixture_of_other_formulas": [{"formula": "Y4PtGa12", "space_group": "Im-3m", "share_of_atoms": 0.739, "formation_energy_eV_per_atom": -0.672, "structure_is_from": "the Materials Project"}, {"formula": "PtGa2", "space_group": "Fm-3m", "share_of_atoms": 0.261, "formation_energy_eV_per_atom": -0.63, "structure_is_from": "the Materials Project"}], "energy_above_that_mixture_meV_per_atom": -13}, "structure": {"cell": {"a": 6.168, "c": 11.016}, "sites": [["Y", "4i", 0, 0.5, 0.1915], ["Pt", "1a", 0, 0, 0], ["Pt", "2e", 0, 0.5, 0.5], ["Ga", "2g", 0, 0, 0.2324], ["Ga", "2h", 0.5, 0.5, 0.2015], ["Ga", "4j", 0.2915, 0.2915, 0], ["Ga", "8r", 0.2528, 0.2528, 0.3762]], "relaxed_in": "r²SCAN", "before_relaxation": {"source": "a calculated one from the Alexandria database", "space_group": "P4/mmm", "cell": {"a": 6.234, "c": 11.088}, "sites": [["Y", "4i", 0, 0.5, 0.1914], ["Pt", "1a", 0, 0, 0], ["Pt", "2e", 0, 0.5, 0.5], ["Ga", "2g", 0, 0, 0.2314], ["Ga", "2h", 0.5, 0.5, 0.2016], ["Ga", "4j", 0.2906, 0.2906, 0], ["Ga", "8r", 0.2534, 0.2534, 0.3753]]}}, "notes_on_the_results": {"notes": ["The relaxed crystal is itself among the listed phases, one from Alexandria.", "No lower state came from starting with parallel spins."]}, "run_times": {"relaxation_and_ground_state": ["The learned potential PET-MAD, first guess at the structure, which DFT may not use (23 atoms): 18 s on 4 vCPUs (AMD EPYC).", "r²SCAN single point, 5 runs (23 atoms): from 17 s (72 k-points, light settings) to 43 s (32 k-points, spin-polarised) on 4 vCPUs (Intel Xeon), summing to 2.4 min.", "r²SCAN relaxation (23 atoms, 100 k-points, 6 steps): 57 s on 4 vCPUs (Intel Xeon 6975P-C).", "r²SCAN single point with band energies (23 atoms, 128 k-points, bands at 78 k-points): 2.5 min on 4 vCPUs (Intel Xeon Platinum 8488C).", "r²SCAN single point with density of states (23 atoms, 75 k-points, 600-point k-mesh for the density of states): 1.8 min on 4 vCPUs (Intel Xeon Platinum 8124M).", "r²SCAN+SOC single point with density of states (23 atoms, 75 k-points, 600-point k-mesh for the density of states): 87 s on 16 vCPUs (AMD EPYC).", "Together these used 55 vCPU-minutes."]}}